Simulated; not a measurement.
{"formula": "Ag3CrF7", "space_group": "Cmmm", "property": "plasma frequency and Fermi velocity", "method": {"name": "r²SCAN+U (U = 1 eV on Cr)", "program": "The DFT code and BoltzTraP2 26.3.1", "known_error": "In our tests on 28 metals, its plasma frequencies missed the measured ones by 13% in the median and were mostly too high, most of all in the magnets Fe and FeSn, at 1.7 and 2.6 times the measured."}, "notes": ["BoltzTraP2 interpolated the bands from 558 irreducible k-points. The sums over the Fermi surface are at 300 K, without spin–orbit coupling. The plasma frequency is Drude's, unscreened. All electrons are taken to have one mean free path λ, which isn't calculated. Correlations that make electrons heavier are left out.", "These figures depend on the U, and this method can leave a real Mott insulator metallic.", "These are the figures of the magnetic order that is given, and can change much with that order.", "The remaining notes are on the crystal's structure and ground state.", "r²SCAN+U can choose the wrong magnetic order, or give one to a crystal that really has none."], "caution": "The crystal's structure or ground state is in some doubt; see the notes after the results.", "structure": {"cell": {"a": 7.428, "b": 10.723, "c": 3.857}, "sites": [["Ag", "2a", 0, 0, 0], ["Ag", "4f", 0.25, 0.25, 0.5], ["Cr", "2b", 0.5, 0, 0], ["F", "2c", 0.5, 0, 0.5], ["F", "4j", 0, 0.1434, 0.5], ["F", "8p", 0.1831, 0.3769, 0]], "relaxed_in": "r²SCAN+U (U = 1 eV on Cr)", "starting_structure": "a guess, made by putting other elements into another crystal's structure, and relaxing or resizing it with learned potentials"}, "values": {"plasma_frequency_eV": 0.96, "rms_fermi_velocity_1e5_m_per_s": 1.1, "resistivity_times_mean_free_path_1e-16_ohm_m2": 63.4, "lowest_plasma_frequency_eV": 0.84, "highest_plasma_frequency_eV": 1.16, "resistivity_times_mean_free_path_along_best_axis_1e-16_ohm_m2": 48.3, "resistivity_times_mean_free_path_along_worst_axis_1e-16_ohm_m2": 81.9, "spin_polarisation_of_current_percent": 100}, "ground_state": {"method": "r²SCAN+U", "program": "dft", "energy_above_hull_meV_per_atom": 0, "magnetic_order": "ferrimagnetic"}, "notes_on_the_results": {"notes": ["The plasma frequency is 1.16 eV along a, 0.85 along b and 0.84 along c, with a root mean square of 0.96.", "The resistivity times λ is 48.3 × 10⁻¹⁶ Ω m² along a, 69.3 along c and 81.9 along b, with a harmonic mean of 63.4.", "The mean plasma frequency is 0.96 eV for the majority spin and 0.00 eV for the minority spin, which add in squares. In these sums the two spins have 0.41 and 0.00 states per eV and atom. With one relaxation time, the current's spin polarisation is 100%, in favour of the majority spin.", "The remaining notes are on the crystal's structure and ground state.", "The ground state's Fermi level lies about 0.4 eV below a gap of about 1.6 eV, with 1 hole between them for every 11 atoms.", "The crystal comes out as a metal with its U, which suits insulators: a U favours moments, and an order of charges or orbitals that would open a gap can be missed."]}, "run_times": {"this_property": ["r²SCAN+U single point with band energies, 5 runs (11 atoms, 600 k-points, spin-polarised): from 22 s (bands at 320 k-points) to 51 s (bands at 558 k-points) on 16 vCPUs, summing to 2.8 min.", "BoltzTraP2, band interpolation and Boltzmann transport, 3 runs (11 atoms, 7 bands): from 4 s (100 irreducible k-points) to 4 s (558 irreducible k-points) on 4 vCPUs (AMD EPYC), summing to 12 s.", "Together these used 45 vCPU-minutes."]}}